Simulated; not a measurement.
{"fragment": "CO", "formula": "CO", "covered_by": "Co*, 3 in the cell, or 2.7 a nm²", "face": "CoSi₂(111)", "about": "Part of a network of reactions for the thermal atomic layer deposition of CoSi2 on itself. The slab was cut from the crystal at rev-vdW-DF2's lattice (a = 5.349 Å), and is 10.7 Å thick, with its lowest 50% of atoms held and Si outermost. In rev-vdW-DF2 it had the lowest surface energy of 18 endings of 9 low-index faces that aren't polar, each in its smallest cell, at chemical potentials midway between those of the film's equilibria with its two neighbouring solids. In rev-vdW-DF2's tests of this slab with Cl, CO and an adatom, a finer k-mesh than the energies' moved an energy of adsorption by up to 0.02 eV (1.6%), a wider cell (where the site was the same) by 0.01 eV (1.2%), and more held layers by 0.09 eV (7.5%), where the percentages are of those energies' mean size.", "method": "Plane-wave PAW DFT in our DFT code. rev-vdW-DF2 made the structures and vibrations, from starts that learned potentials proposed, and r²SCAN+rVV10, optB88-vdW and RPBE are single points on those structures. optB88-vdW is close kin to rev-vdW-DF2, so their agreement shows little. RPBE has no dispersion, so it binds large fragments too weakly, to the slab and to each other. A star marks what is adsorbed. Energies are electronic, with no zero-point energy unless they say so. PET-MAD ran with D3 dispersion. The slab is Co36Si72, with its lowest 54 atoms held, in a cell of 1.12 nm² by 27.5 Å, with a dipole correction. Its k-mesh is 2×2 shifted for structures and 3×3 shifted for energies, which are extrapolated from a Gaussian smearing of 0.2 eV. Each energy had a search for lower electronic states. rev-vdW-DF2's also tested for a magnet, and the other methods have spin only where it found one. In a bond or a structure the slab's atoms are marked (s) and the layer's (l), and z is from the slab's highest atom under the layer alone. Atoms count as bonded within 1.22 times the sum of their covalent radii plus 0.1 Å, and hollows of different stacking aren't told apart. Wavenumbers are with the slab held still, so by the reduced mass the stretch of a bond to one of its atoms is too low, by up to about half where that atom is much the lighter. The layer is held still too, so the stretch of a heavy atom's bond to one of its light atoms can be several times too low. The layer serves as the surface. Its atoms stay near their places in the lowest arrangement found in which all touch the slab, and none of the slab's moves by over about 1.8 Å. Each energy is taken against that layer alone. Whatever the equation names is added to the whole layer. Whether such a layer would form, or last at a process's temperature, isn't tested here.", "the_layer_alone_in_rev-vdW-DF2": {"copies_by_their_bonds": {"Co to 3 Co and 4 Si": 3}}, "known_errors": ["Against 9 binding energies of H, O and small molecules on Ru, Rh and Ir, derived from measurements, the mean absolute error was 0.33 eV (29% of the mean size) in rev-vdW-DF2, 0.49 (43%) in r²SCAN+rVV10, 0.33 (29%) in optB88-vdW and 0.29 (25%) in RPBE. In rev-vdW-DF2, all of them were too strong. RPBE's error is mostly that of NH₃ and two alkanes, which it binds too weakly or not at all. In rev-vdW-DF2, 7 differences between them of over 0.2 eV (0.61 on average) were 25% off, and 100% had the right sign. So rev-vdW-DF2 missed our pass mark (0.2 eV and 25%, with differences under 50% off and 85% right in sign). Trends between faces are barely tested. No measured case had a halogen, a precursor or a large ligand, or was on Mo or a compound.", "That check is of clean faces. Among spectators only two values were checked, water's binding among O on Ru and CO's barrier to burning among O on Rh (with 0.44 of a layer, against the measured 0.5), and the mean absolute error was 0.18 eV (20% of the mean size) in rev-vdW-DF2, 0.33 (37%) in r²SCAN+rVV10, 0.18 (21%) in optB88-vdW and 0.27 (30%) in RPBE. These are too few for a pass.", "A lower arrangement may exist. A fragment that is no step's reactant has seldom had such a start.", "Of 161 random states and tops on covered faces, a search twice as long from another seed found one lower by over 0.1 eV for 29 (18%), by 1.12 eV at most, and only a higher one for 25. It found one for 1 of the 2 that had none.", "In 14 random cases with no spin in the narrower cells, VASP's r²SCAN+rVV10 gave the saddles' heights over their two ends within 0.008 eV of this program's on average (1.0% of their mean size), and 0.04 eV at worst."], "search": "The learned potential PET-MAD relaxed 40 starts, and then 16 changes to the lowest. Another learned potential relaxed the lowest again, with more starts. DFT relaxed 2 of the proposed structures.", "reaction": "CO(g) → CO*", "its_energy_eV": {"covered": {"rev-vdW-DF2": -2.08, "r²SCAN+rVV10": -1.98, "optB88-vdW": -2.06, "RPBE": -1.72, "range": "0.36 eV, 18% of their mean size (0.10 eV without RPBE)", "signs": "agree"}, "clean": {"rev-vdW-DF2": -1.53, "r²SCAN+rVV10": -1.75, "optB88-vdW": -1.45, "RPBE": -1.16}}, "rise_from_the_clean_face_eV": {"rev-vdW-DF2": -0.55, "r²SCAN+rVV10": -0.23, "optB88-vdW": -0.61, "RPBE": -0.56, "range": "0.38 eV, 78% of their mean size (0.38 eV without RPBE)", "signs": "agree"}, "in_rev-vdW-DF2": {"bonded": "C to 1 Co", "bonded_on_the_clean_face": "C to 1 Co", "bonds_to_the_slab_Å": {"C1–Co(l)": [1.75]}, "own_bonds_Å": {"C1–O2": 1.16}, "bader_charge_e": -0.23, "bader_charges_e": {"C1": 0.88, "O2": -1.11}, "work_function_eV": {"the_layer_alone": 4.92, "with_it": 5.26}, "moment_of_the_cell_μB": {"the_layer_alone": 2.09, "with_it": 0.96}, "wavenumbers_cm-1": "47 50 414 418 432 1984", "structure_Å": "C1 0.00 0.00 2.07; O2 0.00 0.11 3.22; Co(l) -0.01 -0.14 0.33"}, "doubts": ["Some of these results are doubtful; see the notes after them."], "notes_on_the_results": {"doubts": ["CO* has a moment in r²SCAN+rVV10 that differs from rev-vdW-DF2's by over 2 μB, so that energy may include the slab's own magnetism.", "CO* had the program's warning on its electronic state: unconfirmed state.", "The layer alone has a moment in r²SCAN+rVV10 that differs from rev-vdW-DF2's by over 2 μB, so that energy may include the slab's own magnetism."]}, "run_times": ["a search for a fragment's layers with the learned potential PET-MAD (134 atoms): 1,951 s on 16 vCPUs (AMD EPYC).", "anneals by molecular dynamics, and relaxations with a learned potential, and not DFT (111 atoms): 130 s on one shared H100.", "relaxations with a learned potential, and not DFT, 2 runs (111 to 113 atoms): 1 to 12 s each on one shared H100.", "rev-vdW-DF2 relaxation of a slab in our DFT code, 5 runs (111 to 113 atoms): 163 to 887 s each on 16 vCPUs (AMD EPYC, Intel Xeon).", "rev-vdW-DF2 single point on a slab in our DFT code, with a search for lower electronic states (111 atoms): 543 s on 32 vCPUs (AMD EPYC).", "a search for a fragment's poses with the learned potential PET-MAD (113 atoms): 273 s on 16 vCPUs (AMD EPYC).", "r²SCAN+rVV10 single point on a slab in our DFT code, with a search for lower electronic states, 2 runs (111 to 113 atoms): 398 to 802 s each on 32 vCPUs (AMD EPYC, Intel Xeon).", "optB88-vdW single point on a slab in our DFT code, with a search for lower electronic states, 2 runs (111 to 113 atoms): 260 to 1,103 s each on 32 vCPUs (AMD EPYC, Intel Xeon).", "RPBE single point on a slab in our DFT code, with a search for lower electronic states, 2 runs (111 to 113 atoms): 142 to 363 s each on 32 vCPUs (AMD EPYC, Intel Xeon).", "rev-vdW-DF2 single point on a slab in our DFT code, with a search for lower electronic states, 2 runs (111 to 113 atoms): 697 to 1,312 s each on 16 vCPUs (Intel Xeon).", "rev-vdW-DF2 force constants of an adsorbate by finite differences in our DFT code (113 atoms): 239 s on 16 vCPUs (AMD EPYC)."]}